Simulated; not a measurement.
{"formula": "LaY2Al2", "space_group": "P4/mbm", "property": "plasma frequency and Fermi velocity", "method": {"name": "r²SCAN", "program": "The DFT code and BoltzTraP2 26.3.1", "known_error": "In our tests on 28 metals, its plasma frequencies missed the measured ones by 13% in the median and were mostly too high, most of all in the magnets Fe and FeSn, at 1.7 and 2.6 times the measured."}, "notes": ["BoltzTraP2 interpolated the bands from 294 irreducible k-points. The sums over the Fermi surface are at 300 K, without spin–orbit coupling. The plasma frequency is Drude's, unscreened. All electrons are taken to have one mean free path λ, which isn't calculated. Correlations that make electrons heavier are left out.", "These are the figures of the magnetic order that is given, and can change much with that order."], "caution": "The crystal's structure or ground state is in some doubt; see the notes after the results.", "structure": {"cell": {"a": 8.583, "c": 3.699}, "sites": [["La", "2a", 0, 0, 0], ["Y", "4h", 0.1798, 0.6798, 0.5], ["Al", "4g", 0.3873, 0.8873, 0]], "relaxed_in": "r²SCAN", "starting_structure": "a calculated one from the Alexandria database"}, "values": {"plasma_frequency_eV": 2.63, "rms_fermi_velocity_1e5_m_per_s": 2.98, "resistivity_times_mean_free_path_1e-16_ohm_m2": 22.7, "lowest_plasma_frequency_eV": 2.28, "highest_plasma_frequency_eV": 3.22, "resistivity_times_mean_free_path_along_best_axis_1e-16_ohm_m2": 15.0, "resistivity_times_mean_free_path_along_worst_axis_1e-16_ohm_m2": 30.4}, "ground_state": {"method": "r²SCAN", "program": "dft", "energy_above_hull_meV_per_atom": 71, "magnetic_order": "antiferromagnetic"}, "notes_on_the_results": {"notes": ["The plasma frequency is 2.28 eV in the ab plane and 3.22 along c, with a root mean square of 2.63. On their own k-mesh, these sums have 0.81 states per eV and atom at the Fermi level.", "The resistivity times λ is 30.4 × 10⁻¹⁶ Ω m² in the ab plane and 15.0 along c, with a harmonic mean of 22.7.", "The remaining notes are on the crystal's structure and ground state.", "DFT often gives a metal weak moments that the real one lacks, so this one's may not be real."]}, "run_times": {"this_property": ["r²SCAN single point with band energies, 5 runs (10 atoms, 350 k-points, spin-polarised): from 21 s (bands at 46 k-points) to 39 s (bands at 320 k-points) on 16 vCPUs (AMD EPYC), summing to 2.6 min.", "BoltzTraP2, band interpolation and Boltzmann transport, 3 runs (10 atoms): from 9 s (20 bands, 46 irreducible k-points) to 9 s (22 bands, 294 irreducible k-points) on 4 vCPUs (Intel Xeon), summing to 27 s.", "Together these used 43 vCPU-minutes."]}}